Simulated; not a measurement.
{"formula": "InAl", "space_group": "P2_1/m", "property": "electric field gradients and quadrupole couplings", "method": {"name": "r²SCAN", "program": "dft", "known_error": "In our tests on 74 crystals, 83 quadrupole couplings of various elements lay typically 10% from the measured ones, and within 25% four times in five, though small ones can be far off."}, "notes": ["The gradients are for atoms at rest. Vzz is the tensor's principal value of largest size. A coupling is the size of eQVzz/h, for the isotope's tabulated quadrupole moment Q (Stone, IAEA, INDC(NDS)-0833, 2021).", "Spin–orbit coupling is left out, which can move the gradients at and beside In. In our tests it moved some heavy elements' by next to nothing, and Bi's in Bi₂Se₃ by over half."], "caution": "Some of these results are doubtful; see the notes after them.", "values": {"sites": {"In": {"Vzz_1e21_V_per_m2": -1.1, "asymmetry": 0.33, "isotope": "115In", "quadrupole_coupling_size_MHz": 20.5, "highest_NQR_line_MHz": 3.39}, "Al": {"Vzz_1e21_V_per_m2": 0.2, "asymmetry": 0.98, "isotope": "27Al", "quadrupole_coupling_size_MHz": 0.708, "highest_NQR_line_MHz": 0.188}}}, "structure": {"cell": {"a": 3.033, "b": 3.069, "c": 9.219, "beta": 98.64}, "sites": [["In", "2e", 0.0816, 0.25, 0.1556], ["Al", "2e", 0.2964, 0.25, 0.5988]], "relaxed_in": "r²SCAN", "starting_structure": "a calculated one from the Alexandria database"}, "ground_state": {"method": "r²SCAN", "program": "dft", "energy_above_hull_meV_per_atom": 114, "magnetic_order": "none"}, "notes_on_the_results": {"notes": ["At Al, a coarser mesh of k-points changes the gradient by 12%.", "By Löwdin's projections, Al's p orbital along the axis of Vzz holds 0.64 electrons, and the two across it 0.65 each on average. These counts move charge from anions to cations, so they compare only between sites with like neighbours, and to about 0.03 electron. In our tests an imbalance of under 0.2 electron followed the gradient poorly.", "At In, a coarser mesh of k-points may change the gradient by up to a quarter, or by 0.04 × 10²¹ V/m² where it is small.", "Where the asymmetry is near 1, Vzz's sign and axis say little."]}, "run_times": {"this_property": ["r²SCAN single point with electric field gradients, 2 runs (4 atoms): 7 s (4,704 k-points) and 41 s (12,312 k-points) on 16 vCPUs.", "r²SCAN single point (4 atoms, 2,376 k-points): 6 s on 16 vCPUs (AMD EPYC).", "Together these used 14 vCPU-minutes."]}}